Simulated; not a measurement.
{"formula": "Mg2PtSn2", "space_group": "C2/m", "property": "relaxed structure and formation energy", "method": {"name": "r²SCAN", "program": "our DFT code", "known_error": "On alloys and other crystals with few anions or none in our tests, it missed measured formation enthalpies by 0.05 eV per atom and volumes by 1.5% on average. Its competing phases and elements may have used any of our builds. Put on one zero, their energies agreed within 0.13 meV per atom in nine of ten, but about one magnetic run in fifty ended in another state."}, "notes": ["The values with spin–orbit coupling rest on a further run, with no atom moved. All the others leave it out. In our tests on six compounds, our DFT code and VASP differed by 0.01 eV per atom on average in the coupling's effect on the formation energy.", "The hull is built from a list of measured and predicted phases of these elements, in the same method. Most of those were relaxed by a learned potential and then loosely by DFT, which in a few left the potential's cell as it was.", "In our tests the cohesive energies of 22 transition metals missed by 0.4 eV per atom on average, and a compound carries its elements' errors in proportion.", "The states at the Fermi level are averaged over about 0.1 eV.", "A label such as Mg1 counts that element's sites, in the structure's order.", "The formation energy is relative to hcp Mg, fcc Pt and grey Sn.", "Our list of phases has no other structure of this formula, so none was compared.", "r²SCAN puts grey tin, the reference for Sn, about 0.1 eV per atom too far below white tin, the metal (against the real difference in Mehl et al., arXiv:2010.07168). So a metal's formation energy can be about 0.1 eV too high for each Sn atom, as our fit to measured intermetallics also finds, with a wide scatter. That changes its energy above the hull only where elemental Sn is a competing phase."], "caution": "Some of these results are doubtful; see the notes after them.", "structure": {"cell": {"a": 9.764, "b": 4.186, "c": 11.518, "beta": 110.74}, "sites": [["Mg", "4i", -0.0259, 0, 0.302], ["Mg", "4i", 0.1892, 0, 0.1543], ["Pt", "4i", 0.3053, 0, 0.6837], ["Sn", "4i", 0.3405, 0, 0.4541], ["Sn", "4i", 0.4544, 0, 0.104]], "relaxed_in": "r²SCAN", "before_relaxation": {"source": "a guess, made by putting other elements into a known structure and scaling its cell", "space_group": "C2/m", "cell": {"a": 10.215, "b": 4.439, "c": 10.494, "beta": 115.57}, "sites": [["Mg", "4i", 0.0022, 0, 0.3181], ["Mg", "4i", 0.1925, 0, 0.1108], ["Pt", "4i", 0.2771, 0, 0.6622], ["Sn", "4i", 0.3602, 0, 0.4475], ["Sn", "4i", 0.4765, 0, 0.1095]]}}, "values": {"formation_energy_eV_per_atom": -0.436, "energy_above_hull_meV_per_atom": 80, "cohesive_energy_eV_per_atom": 3.56, "band_gap_eV": 0.0, "states_at_fermi_level_per_eV_per_atom": 0.34, "unenhanced_sommerfeld_coefficient_mJ_per_K2_per_mol_of_atoms": 0.81, "density_g_per_cm3": 7.26, "volume_Å3_per_atom": 22.01, "magnetic_order": "none", "formation_energy_with_spin_orbit_eV_per_atom": -0.426, "band_gap_with_spin_orbit_eV": 0.0, "states_at_fermi_level_with_spin_orbit_per_eV_per_atom": 0.34, "dimensions_of_bonding": 3, "is_polar": false, "nearest_neighbours_Å": {"Pt–Sn": 2.71, "Mg–Pt": 2.79}, "neighbours": {"Mg1": "3 Pt (1 at 2.79 and 2 at 2.97 Å), 7 Sn at 3.05 to 3.46 Å and 3 Mg (1 at 3.14 and 2 at 3.41 Å)", "Mg2": "2 Pt at 2.79 Å, 6 Sn at 2.85 to 3.50 Å and 3 Mg (1 at 3.14 and 2 at 3.41 Å)", "Pt": "4 Sn (2 at 2.71, 1 at 2.72 and 1 at 2.78 Å) and 5 Mg (3 at 2.79 and 2 at 2.97 Å)", "Sn1": "3 Pt (2 at 2.71 and 1 at 2.78 Å), 3 Sn (1 at 2.91 and 2 at 3.15 Å) and 6 Mg at 3.24 to 3.46 Å", "Sn2": "1 Pt at 2.72 Å, 1 Sn at 2.84 Å and 7 Mg (5 at 2.85 to 3.05 and 2 at 3.50 Å)"}, "lowest_mixture_of_other_formulas": [{"formula": "MgPtSn", "space_group": "F-43m", "share_of_atoms": 0.6, "formation_energy_eV_per_atom": -0.731, "structure_is_from": "OQMD"}, {"formula": "Mg2Sn", "space_group": "Fm-3m", "share_of_atoms": 0.3, "formation_energy_eV_per_atom": -0.26, "structure_is_from": "the Materials Project"}, {"formula": "Sn", "share_of_atoms": 0.1}], "energy_above_that_mixture_meV_per_atom": 80}, "notes_on_the_results": {"notes": ["DFT reaches this structure both by itself and after a learned potential has taken the relaxation's first steps. No distortion of lower symmetry was looked for, except any that an order of spins or orbitals brings, so the crystal may be unstable against one.", "The crystal's relaxation moved far from the starting structure.", "No moments survive from a start with parallel spins."]}, "run_times": {"relaxation_and_ground_state": ["The learned potential PET-MAD, first guess at the structure, which DFT may not use (10 atoms): 8 s on 4 vCPUs (AMD EPYC).", "Our DFT code, r²SCAN single point, 3 runs (10 atoms): from 12 s (144 k-points, light settings) to 16 s (48 k-points, spin-polarised) on 4 vCPUs (AMD EPYC), summing to 43 s.", "Our DFT code, r²SCAN single point, 2 runs (10 atoms): 8 s (144 k-points, spin-polarised, light settings) and 11 s (432 k-points) on 16 vCPUs (AMD EPYC).", "Our DFT code, r²SCAN relaxation, 3 runs (10 atoms): from 6 s (100 k-points, 2 steps) to 15 s (180 k-points, 7 steps) on 16 vCPUs (AMD EPYC), summing to 31 s.", "Our DFT code, r²SCAN single point with band energies (10 atoms, 240 k-points, bands at 294 k-points): 14 s on 16 vCPUs (AMD EPYC).", "Our DFT code, r²SCAN single point with density of states (10 atoms, 108 k-points, 864-point k-mesh for the density of states): 15 s on 16 vCPUs (AMD EPYC).", "Our DFT code, r²SCAN+SOC single point with density of states (10 atoms, 108 k-points, 864-point k-mesh for the density of states): 38 s on 16 vCPUs (AMD EPYC).", "Together these used 35 vCPU-minutes."]}}